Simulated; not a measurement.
{"formula": "CdInNpCl6", "space_group": "P-31c", "property": "magnetic ordering temperature, exchange couplings and magnons", "method": {"name": "r²SCAN+U (U = 1 eV on Np) fit to collinear orders' energies, with a classical Monte Carlo", "program": "The DFT code and UppASD 6.0.2", "known_error": "Our tests had too few crystals with such spins to give its error."}, "notes": ["These values belong to the calculated collinear order, which may well not be the real one, and another order would have others.", "The couplings are from the energies of collinear orders, with the relaxed crystal held. 9 runs were made, in cells of up to 36 atoms. The k-meshes have 8 to 32 points.", "The Curie–Weiss temperature is much rougher than an ordering temperature, and can have the wrong sign where couplings compete.", "With the same couplings, quantum spins S would have mean-field and Curie–Weiss temperatures (S + 1)/S times as large as these classical ones.", "With a U the couplings and magnons may still be too strong. Classical spins order too low, which can hide that in the temperature.", "The remaining notes are on the crystal's structure and ground state.", "The ground state's moments on neptunium are the spins alone, without the orbital moments that spin–orbit coupling brings. The real moments on neptunium, and their order, may be quite different, or they may vanish.", "With spin–orbit coupling a gap in r²SCAN+U is usually too narrow, so it needn't be nearer the real one than the gap without.", "r²SCAN+U can choose the wrong magnetic order, or give one to a crystal that really has none."], "caution": "Some of these results are doubtful; see the notes after them.", "structure": {"cell": {"a": 7.09, "c": 13.399}, "sites": [["Cd", "2c", "1/3", "2/3", 0.25], ["In", "2b", 0, 0, 0], ["Np", "2d", "2/3", "1/3", 0.25], ["Cl", "12i", 0.0134, 0.3741, 0.1379]], "relaxed_in": "r²SCAN+U (U = 1 eV on Np)", "starting_structure": "a calculated one from the Alexandria database"}, "values": {"curie_temperature_K": null}, "ground_state": {"method": "r²SCAN+U", "program": "dft", "energy_above_hull_meV_per_atom": 63, "magnetic_order": "ferromagnetic", "kind_of_order_is_decided_in_this_method": false}, "notes_on_the_results": {"notes": ["The fit is too poor for any of the figures below to be given as a value. Such a misfit comes from couplings of more than two spins, from orbitals that are filled differently in different orders, or from longer couplings than could be fitted.", "They are fitted to E = −Σ J e·e over pairs of unit vectors, so a positive J favours parallel spins. There are 2 couplings, out to 7.9 Å, which take in those of longer bonds. The fit misses the energies by 0.01 meV per spin, where those energies span 0.08 meV per spin. The spins are Np 4.0 μB, by the orders' net moments. Spin–orbit coupling is left out, and the functional describes the f moments of Np badly, so what follows may be far from the truth.", "The chief couplings in meV, each with the first atom's number of such neighbours: Np–Np −0.02 (6 at 7.09 Å), 0.00 (6 at 7.85 Å).", "All of one atom's couplings add up to: Np −0.07 meV.", "Cooled in UppASD, the model ends in a spiral or canted state, 0.06 meV per spin below this order. In that state the Np–Np pairs at 7.09 Å that are parallel in this order have a mean cosine of −0.49, and the Np–Np pairs at 7.85 Å that are parallel in this order have a mean cosine of +0.08.", "In a classical Monte Carlo (UppASD) the cooled state orders at 0.06 K, against 0.18 K in mean field. That state isn't the collinear order that was calculated. In one direction the order has next to no stiffness, so the Monte Carlo's figure depends much on the shape of the sample that was simulated, and isn't given as a value. The Curie–Weiss temperature is −0.27 K for these classical spins.", "The remaining notes are on the crystal's structure and ground state.", "The magnetic order is undecided, since the lowest states are too close to rank with confidence. The spins lie 7.1 Å or more apart and hardly couple, so they would be paramagnetic at all but the lowest temperatures.", "The gap depends on the order: in r²SCAN+U and on the same k-points, another state, with opposed spins and no net moment, has a gap that is 0.09 eV wider."]}, "run_times": {"this_property": ["r²SCAN+U single point, 2 runs (18 atoms, 32 k-points, spin-polarised): 78 to 93 s each on 4 vCPUs (Intel Xeon).", "r²SCAN+U single point, 7 runs (36 atoms, spin-polarised): from 38 s (16 k-points) to 79 s (8 k-points) on 16 vCPUs (Intel Xeon), summing to 6.6 min.", "UppASD, classical Heisenberg Monte Carlo temperature scan with the model's ground state (2 spins and 12 couplings per cell, supercells of some thousands of spins): 35 s on 16 vCPUs (AMD EPYC).", "Together these used 2.1 vCPU-hours."]}}